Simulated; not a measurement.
{"material": "amorphous Y₀.₇La₀.₃O₁.₀₉N₀.₂₇ on Si", "family": "amorphous insulators on silicon, germanium and other cubic channels", "design": {"channel": "Si", "host": "Y", "guest": "La", "share": 0.3, "nitrogen": 0.2}, "what": "one periodic stack of amorphous Y₀.₇La₀.₃O₁.₀₉N₀.₂₇ and Si(001), with two interfaces", "formula": "La14Y32N16O61Si88", "method": "A stack is periodic, with two abrupt interfaces on Si(001), and has no native oxide, interlayer, hydrogen or fixed charge. The insulator has just enough extra anions to take the electrons of the faces' cut bonds. The insulator was melted and quenched between the faces by the learned potential PET-MAD, with every mass set to 25 u, under restraints that keep the channel whole, its back bonds free of anions, the anions apart and the film unpolarised. Then r²SCAN relaxed it for up to about eight steps at one k-point, with the channel's inner planes held, and lined up the two sides by the potentials at their atoms. The insulator's edges are medians over 6 cells of the glass alone, which PET-MAD quenched and r²SCAN relaxed. They are from PBE0 with 1/ε∞ of exact exchange, in one snapshot of PET-MAD's zero-point and 300 K vibrations. The channel's edges are HSE06's at r²SCAN's lattice, with the valence edge raised as spin–orbit coupling raises r²SCAN's. The code is our DFT code, but for the channel's lattice and spin–orbit shift and the glass's ε∞, which are VASP's.", "check_against_measurements": {"summary": "This method failed its check, against internal photoemission from one group on 12 channels and photoemission from seven groups on silicon. Between channels, a change in the insulator's conduction edge over the channel's valence edge was 0.68 eV off (root mean square), where 0.5 was allowed and predicting no change gives 0.70. A change of insulator was 0.69 eV off for electrons, against 0.64, and 0.87 for holes, against 0.92. Without silica, both were about twice as far off as predicting no change. Against internal photoemission, the conduction edges of insulators other than silica lay 0.5 eV too low on silicon, on average, and 0.5 eV too high on germanium. Barriers for holes were 0.7 eV too high on average, and Al₂O₃'s and HfO₂'s on silicon 0.9 to 2.3 eV too high. Nine of the alloy channels weren't compared, SiGe among them. The channel's gap, which the barrier for electrons subtracts, is unchecked, as are the density, the permittivity and the bonds.", "properties": {}}, "caveats": ["The potential feels no long-range field, and it sets where the ions near the interface end up, and so the interface's dipole. Melting eight pairs again in r²SCAN moved their mean barriers by up to 0.7 eV, and the standard errors leave that out.", "A stack has a gap if r²SCAN gives it over 0.3 eV at its one k-point. The others are averaged in, and the mean is unsound if they are the majority.", "By our own rule, a cell is partly crystallised if its cations' strongest Bragg peak is over half a perfect crystal's. Glassy ones have 0.15 to 0.4 of it, and some lie between.", "The hybrid's gaps of these glasses can miss those of real films by about 2 eV either way. Silica's is 9.9 eV against a measured 8.9 (Afanas'ev and Stesmans, 2000)."], "against_photoemission": "This very pair wasn't compared. In the check's Y₂O₃ on Si, the insulator's conduction edge over the channel's valence edge is 0.13 eV below the median of 2 series of measurements (whose values span 0.4 eV), and the barrier for holes is 0.14 eV below the median of 2 series of measurements (whose values span 0.8 eV). Nitrogen moves the valence edge, and this design may miss by another amount.", "this_stack": {"electron_barrier_ev": 1.826, "hole_barrier_ev": 0.797, "r2scan_gap_at_one_k_point_ev": 0.178}, "mean_of_all_stacks": {"electron_barrier_ev": 1.374, "hole_barrier_ev": 1.248, "percent_with_a_gap": 70.0}, "partly_crystallised": false, "strongest_bragg_peak_of_the_cations": 0.257, "mean_atom_of_the_channel_faces": {"bonds_to_insulator_anions": 1.875, "bonds_to_insulator_cations": 0.0, "bonds_along_the_face": 0.125, "share_with_under_four_bonds": 0.0}, "largest_force_left_ev_angstrom": 0.209, "quench_ps": 13.8, "structure_from_learned_potential": {"lattice_angstrom": [[10.88, 0.0, 0.0], [0.0, 10.88, 0.0], [0.0, 0.0, 32.591]], "sites_fractional": [["Si", 0.0196, 0.0184, 0.4064], ["Si", 0.2187, 0.234, 0.4226], ["Si", 0.0355, 0.5519, 0.4176], ["Si", 0.2004, 0.7096, 0.4154], ["Si", 0.5193, 0.0177, 0.418], ["Si", 0.7439, 0.2152, 0.4161], ["Si", 0.5194, 0.5141, 0.4225], ["Si", 0.7208, 0.7329, 0.4208], ["Si", 0.1235, 0.3831, 0.3794], ["Si", 0.3717, 0.1321, 0.38], ["Si", 0.1286, 0.8673, 0.3716], ["Si", 0.3711, 0.6179, 0.3799], ["Si", 0.6283, 0.3715, 0.3793], ["Si", 0.8745, 0.1235, 0.3683], ["Si", 0.6227, 0.8744, 0.3757], ["Si", 0.8729, 0.6326, 0.3777], ["Si", 0.0029, 0.2588, 0.3337], ["Si", 0.2558, 0.0023, 0.3347], ["Si", 0.9952, 0.7493, 0.3324], ["Si", 0.25, 0.4989, 0.335], ["Si", 0.4996, 0.2514, 0.336], ["Si", 0.7456, 0.9949, 0.332], ["Si", 0.4942, 0.747, 0.3358], ["Si", 0.7515, 0.4989, 0.336], ["Si", 0.125, 0.125, 0.2921], ["Si", 0.375, 0.375, 0.2921], ["Si", 0.125, 0.625, 0.2921], ["Si", 0.375, 0.875, 0.2921], ["Si", 0.625, 0.125, 0.2921], ["Si", 0.875, 0.375, 0.2921], ["Si", 0.625, 0.625, 0.2921], ["Si", 0.875, 0.875, 0.2921], ["Si", 0.0, 0.0, 0.2504], ["Si", 0.25, 0.25, 0.2504], ["Si", 0.0, 0.5, 0.2504], ["Si", 0.25, 0.75, 0.2504], ["Si", 0.5, 0.0, 0.2504], ["Si", 0.75, 0.25, 0.2504], ["Si", 0.5, 0.5, 0.2504], ["Si", 0.75, 0.75, 0.2504], ["Si", 0.125, 0.375, 0.2086], ["Si", 0.375, 0.125, 0.2086], ["Si", 0.125, 0.875, 0.2086], ["Si", 0.375, 0.625, 0.2086], ["Si", 0.625, 0.375, 0.2086], ["Si", 0.875, 0.125, 0.2086], ["Si", 0.625, 0.875, 0.2086], ["Si", 0.875, 0.625, 0.2086], ["Si", 0.0, 0.25, 0.1669], ["Si", 0.25, 0.0, 0.1669], ["Si", 0.0, 0.75, 0.1669], ["Si", 0.25, 0.5, 0.1669], ["Si", 0.5, 0.25, 0.1669], ["Si", 0.75, 0.0, 0.1669], ["Si", 0.5, 0.75, 0.1669], ["Si", 0.75, 0.5, 0.1669], ["Si", 0.125, 0.125, 0.1252], ["Si", 0.375, 0.375, 0.1252], ["Si", 0.125, 0.625, 0.1252], ["Si", 0.375, 0.875, 0.1252], ["Si", 0.625, 0.125, 0.1252], ["Si", 0.875, 0.375, 0.1252], ["Si", 0.625, 0.625, 0.1252], ["Si", 0.875, 0.875, 0.1252], ["Si", 0.9989, 0.9996, 0.081], ["Si", 0.2493, 0.2491, 0.0822], ["Si", 0.001, 0.4991, 0.0848], ["Si", 0.2509, 0.748, 0.0852], ["Si", 0.5017, 0.9963, 0.0817], ["Si", 0.754, 0.2445, 0.0821], ["Si", 0.5028, 0.4962, 0.0831], ["Si", 0.7527, 0.7477, 0.0815], ["Si", 0.12, 0.3752, 0.0419], ["Si", 0.3687, 0.1186, 0.0396], ["Si", 0.1235, 0.863, 0.0424], ["Si", 0.3699, 0.6186, 0.0439], ["Si", 0.6284, 0.3711, 0.0409], ["Si", 0.8754, 0.121, 0.0359], ["Si", 0.6278, 0.8689, 0.0379], ["Si", 0.8797, 0.6171, 0.0411], ["Si", 0.9847, 0.2722, 0.9969], ["Si", 0.2623, 0.9638, 0.0001], ["Si", 0.0233, 0.7198, 0.9991], ["Si", 0.2314, 0.5135, 0.0007], ["Si", 0.5176, 0.2263, 0.0015], ["Si", 0.7278, 0.0146, 0.993], ["Si", 0.4766, 0.7529, 0.0019], ["Si", 0.7713, 0.4799, 0.9984], ["Y", 0.6901, 0.9721, 0.5004], ["N", 0.6777, 0.112, 0.8425], ["O", 0.1318, 0.6195, 0.9824], ["O", 0.0436, 0.8996, 0.7071], ["Y", 0.9963, 0.1313, 0.4887], ["O", 0.2065, 0.3021, 0.8751], ["O", 0.8453, 0.6142, 0.7296], ["O", 0.9983, 0.5494, 0.8923], ["O", 0.5283, 0.4407, 0.8039], ["O", 0.6525, 0.3281, 0.8994], ["Y", 0.8375, 0.4336, 0.9075], ["La", 0.2946, 0.3969, 0.5262], ["N", 0.7066, 0.893, 0.7874], ["N", 0.74, 0.5731, 0.8623], ["Y", 0.545, 0.9381, 0.8292], ["N", 0.4466, 0.9444, 0.6527], ["La", 0.5191, 0.8302, 0.7352], ["O", 0.2524, 0.2852, 0.4681], ["Y", 0.4619, 0.796, 0.5963], ["O", 0.4243, 0.5167, 0.8815], ["O", 0.4829, 0.9556, 0.4619], ["O", 0.264, 0.2379, 0.5755], ["O", 0.2959, 0.4543, 0.9599], ["La", 0.2606, 0.2064, 0.9331], ["O", 0.5675, 0.0539, 0.7245], ["La", 0.9889, 0.8067, 0.4897], ["O", 0.1407, 0.4875, 0.6418], ["O", 0.704, 0.8261, 0.6938], ["N", 0.6379, 0.8436, 0.5473], ["O", 0.6211, 0.1244, 0.986], ["Y", 0.7921, 0.7736, 0.5889], ["O", 0.3706, 0.9816, 0.5596], ["La", 0.9288, 0.6232, 0.833], ["O", 0.8738, 0.011, 0.5242], ["Y", 0.6134, 0.1311, 0.909], ["Y", 0.7036, 0.6324, 0.6743], ["O", 0.9344, 0.693, 0.5464], ["O", 0.8055, 0.254, 0.4595], ["N", 0.8439, 0.3467, 0.6072], ["Y", 0.485, 0.1566, 0.5754], ["O", 0.765, 0.7934, 0.4649], ["N", 0.2997, 0.7101, 0.6336], ["O", 0.1133, 0.4837, 0.5561], ["Y", 0.5476, 0.6264, 0.8407], ["O", 0.4301, 0.0532, 0.8975], ["O", 0.7062, 0.2948, 0.759], ["Y", 0.8246, 0.1515, 0.576], ["O", 0.9383, 0.9686, 0.4451], ["O", 0.8762, 0.3723, 0.9807], ["N", 0.7196, 0.4758, 0.5286], ["Y", 0.5255, 0.4675, 0.9357], ["O", 0.2277, 0.782, 0.8955], ["La", 0.3217, 0.3725, 0.8198], ["O", 0.0566, 0.7957, 0.7897], ["O", 0.9183, 0.6709, 0.642], ["Y", 0.9793, 0.0078, 0.6557], ["O", 0.6326, 0.1157, 0.4321], ["Y", 0.6552, 0.4341, 0.5958], ["Y", 0.6612, 0.9979, 0.6581], ["La", 0.3345, 0.5429, 0.6745], ["O", 0.9956, 0.5472, 0.4659], ["O", 0.1362, 0.9721, 0.5148], ["O", 0.9729, 0.2717, 0.5343], ["O", 0.3917, 0.3449, 0.7162], ["Y", 0.5656, 0.4271, 0.737], ["O", 0.211, 0.9932, 0.9537], ["Y", 0.18, 0.048, 0.5753], ["O", 0.6481, 0.1511, 0.533], ["O", 0.1205, 0.905, 0.6188], ["N", 0.5698, 0.8128, 0.8795], ["O", 0.7448, 0.9792, 0.9447], ["Y", 0.846, 0.9739, 0.8393], ["O", 0.0205, 0.1409, 0.6082], ["La", 0.5976, 0.657, 0.5119], ["Y", 0.9242, 0.474, 0.5249], ["Y", 0.0625, 0.8876, 0.9098], ["O", 0.2051, 0.7648, 0.4622], ["O", 0.2896, 0.8713, 0.7406], ["O", 0.4939, 0.3501, 0.5513], ["Y", 0.23, 0.6977, 0.7778], ["O", 0.4995, 0.6955, 0.9563], ["La", 0.8716, 0.8171, 0.7428], ["O", 0.8198, 0.0914, 0.6942], ["La", 0.4244, 0.1447, 0.6845], ["O", 0.0177, 0.0469, 0.8733], ["O", 0.89, 0.3427, 0.8456], ["La", 0.109, 0.6696, 0.6001], ["N", 0.6053, 0.1846, 0.6293], ["O", 0.4427, 0.7601, 0.8001], ["O", 0.3797, 0.8691, 0.9883], ["Y", 0.7391, 0.0983, 0.7582], ["N", 0.1797, 0.2127, 0.7866], ["Y", 0.6952, 0.3244, 0.8293], ["O", 0.4797, 0.4498, 0.4663], ["O", 0.2015, 0.1005, 0.6961], ["La", 0.2064, 0.565, 0.8991], ["La", 0.1626, 0.3036, 0.7244], ["O", 0.3922, 0.7181, 0.5336], ["O", 0.8187, 0.9654, 0.6158], ["Y", 0.4015, 0.859, 0.9167], ["Y", 0.7936, 0.2908, 0.6726], ["O", 0.208, 0.5479, 0.826], ["Y", 0.0561, 0.3388, 0.6035], ["N", 0.1882, 0.5624, 0.7273], ["N", 0.7163, 0.5395, 0.955], ["N", 0.6137, 0.6306, 0.4344], ["Y", 0.331, 0.8815, 0.5023], ["O", 0.9745, 0.3525, 0.6939], ["O", 0.061, 0.2321, 0.957], ["N", 0.1087, 0.1273, 0.4278], ["O", 0.4698, 0.2717, 0.956], ["N", 0.6313, 0.6449, 0.609], ["Y", 0.6282, 0.3292, 0.4975], ["Y", 0.2532, 0.8774, 0.6716], ["Y", 0.1307, 0.9972, 0.7588], ["O", 0.5261, 0.6195, 0.7143], ["O", 0.9368, 0.0594, 0.786], ["O", 0.9029, 0.8062, 0.8735], ["Y", 0.0442, 0.2139, 0.8382], ["La", 0.7389, 0.7446, 0.9207], ["O", 0.6574, 0.4331, 0.6744], ["Y", 0.0061, 0.5517, 0.6926], ["O", 0.9648, 0.7877, 0.9598]]}, "structure_after_r2scan": {"lattice_angstrom": [[10.88, 0.0, 0.0], [0.0, 10.88, 0.0], [0.0, 0.0, 32.591]], "sites_fractional": [["Si", 0.0164, 0.015, 0.4057], ["Si", 0.2196, 0.229, 0.4229], ["Si", 0.0388, 0.5535, 0.4202], ["Si", 0.2014, 0.7097, 0.416], ["Si", 0.5214, 0.0157, 0.4178], ["Si", 0.7436, 0.2139, 0.4168], ["Si", 0.5184, 0.5127, 0.4232], ["Si", 0.7224, 0.7312, 0.4218], ["Si", 0.122, 0.3836, 0.3794], ["Si", 0.3736, 0.1292, 0.379], ["Si", 0.1291, 0.8644, 0.3709], ["Si", 0.3704, 0.6185, 0.3797], ["Si", 0.628, 0.3697, 0.3794], ["Si", 0.8722, 0.1254, 0.3678], ["Si", 0.624, 0.8725, 0.3752], ["Si", 0.8749, 0.6289, 0.378], ["Si", 0.0033, 0.2588, 0.3342], ["Si", 0.2548, 0.0014, 0.3349], ["Si", 0.9944, 0.7472, 0.3324], ["Si", 0.2495, 0.4985, 0.335], ["Si", 0.5002, 0.2507, 0.3357], ["Si", 0.7454, 0.9943, 0.3319], ["Si", 0.4944, 0.7459, 0.3361], ["Si", 0.7509, 0.4982, 0.3367], ["Si", 0.125, 0.125, 0.2921], ["Si", 0.375, 0.375, 0.2921], ["Si", 0.125, 0.625, 0.2921], ["Si", 0.375, 0.875, 0.2921], ["Si", 0.625, 0.125, 0.2921], ["Si", 0.875, 0.375, 0.2921], ["Si", 0.625, 0.625, 0.2921], ["Si", 0.875, 0.875, 0.2921], ["Si", 0.0, 0.0, 0.2504], ["Si", 0.25, 0.25, 0.2504], ["Si", 0.0, 0.5, 0.2504], ["Si", 0.25, 0.75, 0.2504], ["Si", 0.5, 0.0, 0.2504], ["Si", 0.75, 0.25, 0.2504], ["Si", 0.5, 0.5, 0.2504], ["Si", 0.75, 0.75, 0.2504], ["Si", 0.125, 0.375, 0.2086], ["Si", 0.375, 0.125, 0.2086], ["Si", 0.125, 0.875, 0.2086], ["Si", 0.375, 0.625, 0.2086], ["Si", 0.625, 0.375, 0.2086], ["Si", 0.875, 0.125, 0.2086], ["Si", 0.625, 0.875, 0.2086], ["Si", 0.875, 0.625, 0.2086], ["Si", 0.0, 0.25, 0.1669], ["Si", 0.25, 0.0, 0.1669], ["Si", 0.0, 0.75, 0.1669], ["Si", 0.25, 0.5, 0.1669], ["Si", 0.5, 0.25, 0.1669], ["Si", 0.75, 0.0, 0.1669], ["Si", 0.5, 0.75, 0.1669], ["Si", 0.75, 0.5, 0.1669], ["Si", 0.125, 0.125, 0.1252], ["Si", 0.375, 0.375, 0.1252], ["Si", 0.125, 0.625, 0.1252], ["Si", 0.375, 0.875, 0.1252], ["Si", 0.625, 0.125, 0.1252], ["Si", 0.875, 0.375, 0.1252], ["Si", 0.625, 0.625, 0.1252], ["Si", 0.875, 0.875, 0.1252], ["Si", 0.9993, 0.0009, 0.0817], ["Si", 0.249, 0.2508, 0.083], ["Si", 0.0015, 0.5004, 0.0851], ["Si", 0.2511, 0.7489, 0.0854], ["Si", 0.502, 0.9975, 0.0824], ["Si", 0.7543, 0.2461, 0.0826], ["Si", 0.5028, 0.498, 0.0836], ["Si", 0.7529, 0.7489, 0.0822], ["Si", 0.124, 0.3793, 0.0426], ["Si", 0.3722, 0.1243, 0.0412], ["Si", 0.1266, 0.8687, 0.0432], ["Si", 0.3728, 0.6223, 0.0442], ["Si", 0.6327, 0.3779, 0.0421], ["Si", 0.8793, 0.1261, 0.0369], ["Si", 0.6297, 0.8726, 0.039], ["Si", 0.8825, 0.6226, 0.0421], ["Si", 0.9888, 0.2782, 0.9978], ["Si", 0.2671, 0.9723, 0.0017], ["Si", 0.0263, 0.7272, 0.0001], ["Si", 0.2332, 0.5196, 0.0012], ["Si", 0.5204, 0.235, 0.0035], ["Si", 0.7295, 0.022, 0.9959], ["Si", 0.4785, 0.7598, 0.0026], ["Si", 0.7765, 0.4859, 0.9994], ["Y", 0.6922, 0.9758, 0.4998], ["N", 0.6939, 0.1198, 0.8464], ["O", 0.1329, 0.6255, 0.9843], ["O", 0.0681, 0.934, 0.706], ["Y", 0.9945, 0.1308, 0.4872], ["O", 0.2173, 0.3231, 0.8751], ["O", 0.8699, 0.6323, 0.7252], ["O", 0.0092, 0.5643, 0.8934], ["O", 0.5495, 0.4568, 0.8046], ["O", 0.6595, 0.34, 0.9007], ["Y", 0.847, 0.4502, 0.9075], ["La", 0.2977, 0.3929, 0.5266], ["N", 0.7306, 0.9085, 0.7875], ["N", 0.7502, 0.5931, 0.8655], ["Y", 0.5683, 0.9514, 0.83], ["N", 0.4627, 0.0004, 0.6422], ["La", 0.5403, 0.8461, 0.7368], ["O", 0.2544, 0.2747, 0.4682], ["Y", 0.4772, 0.8211, 0.5948], ["O", 0.4364, 0.532, 0.882], ["O", 0.4833, 0.9538, 0.4612], ["O", 0.2624, 0.2551, 0.5811], ["O", 0.2975, 0.4635, 0.9601], ["La", 0.2672, 0.219, 0.9319], ["O", 0.5868, 0.0707, 0.7242], ["La", 0.9921, 0.8044, 0.4892], ["O", 0.1713, 0.529, 0.6374], ["O", 0.7185, 0.8467, 0.6925], ["N", 0.6355, 0.8426, 0.5442], ["O", 0.6229, 0.1311, 0.9889], ["Y", 0.8014, 0.7804, 0.5858], ["O", 0.3718, 0.0091, 0.5552], ["La", 0.9386, 0.6445, 0.8337], ["O", 0.8752, 0.013, 0.5242], ["Y", 0.6241, 0.142, 0.9114], ["Y", 0.7222, 0.6513, 0.6738], ["O", 0.9505, 0.6987, 0.547], ["O", 0.8076, 0.2494, 0.46], ["N", 0.874, 0.3882, 0.6009], ["Y", 0.5005, 0.1596, 0.5792], ["O", 0.7664, 0.7894, 0.4656], ["N", 0.3282, 0.7456, 0.638], ["O", 0.1321, 0.4886, 0.5561], ["Y", 0.5597, 0.6412, 0.8411], ["O", 0.4383, 0.0689, 0.9018], ["O", 0.7245, 0.3045, 0.7623], ["Y", 0.8341, 0.1618, 0.5752], ["O", 0.9344, 0.966, 0.4438], ["O", 0.88, 0.3783, 0.9826], ["N", 0.7232, 0.4815, 0.5275], ["Y", 0.5356, 0.4778, 0.9358], ["O", 0.2344, 0.7968, 0.8982], ["La", 0.338, 0.3944, 0.8195], ["O", 0.0566, 0.7978, 0.7908], ["O", 0.9386, 0.7352, 0.6428], ["Y", 0.9769, 0.9788, 0.6486], ["O", 0.6341, 0.113, 0.4317], ["Y", 0.6714, 0.4432, 0.5959], ["Y", 0.6743, 0.0209, 0.6568], ["La", 0.3584, 0.5745, 0.6749], ["O", 0.001, 0.5502, 0.4682], ["O", 0.1361, 0.9773, 0.5137], ["O", 0.9923, 0.2647, 0.534], ["O", 0.4174, 0.3753, 0.7187], ["Y", 0.597, 0.4465, 0.7378], ["O", 0.215, 0.0075, 0.9563], ["Y", 0.1794, 0.0723, 0.5728], ["O", 0.651, 0.1523, 0.5325], ["O", 0.1449, 0.9234, 0.6156], ["N", 0.5785, 0.8265, 0.8807], ["O", 0.7508, 0.989, 0.9479], ["Y", 0.8675, 0.9913, 0.8381], ["O", 0.0144, 0.1494, 0.6134], ["La", 0.5972, 0.6549, 0.5129], ["Y", 0.9319, 0.4733, 0.5328], ["Y", 0.071, 0.905, 0.912], ["O", 0.2107, 0.7661, 0.4622], ["O", 0.3075, 0.8972, 0.74], ["O", 0.4995, 0.3527, 0.5528], ["Y", 0.239, 0.7214, 0.7768], ["O", 0.5036, 0.7052, 0.957], ["La", 0.8968, 0.8348, 0.7407], ["O", 0.8403, 0.1031, 0.6918], ["La", 0.4473, 0.177, 0.6875], ["O", 0.0399, 0.0641, 0.8733], ["O", 0.8994, 0.3532, 0.8478], ["La", 0.1632, 0.6956, 0.5917], ["N", 0.6608, 0.2117, 0.6234], ["O", 0.462, 0.779, 0.8001], ["O", 0.3826, 0.8765, 0.9897], ["Y", 0.7648, 0.1128, 0.755], ["N", 0.1972, 0.243, 0.7859], ["Y", 0.7076, 0.3292, 0.8308], ["O", 0.4796, 0.4514, 0.4673], ["O", 0.2419, 0.1376, 0.7003], ["La", 0.2171, 0.5791, 0.8983], ["La", 0.1868, 0.3439, 0.7245], ["O", 0.3627, 0.7364, 0.543], ["O", 0.8119, 0.9721, 0.6103], ["Y", 0.4107, 0.8725, 0.9169], ["Y", 0.8284, 0.3033, 0.6658], ["O", 0.2265, 0.572, 0.825], ["Y", 0.0808, 0.3554, 0.6091], ["N", 0.2023, 0.589, 0.7255], ["N", 0.7233, 0.5502, 0.9568], ["N", 0.6144, 0.6285, 0.4329], ["Y", 0.3279, 0.894, 0.503], ["O", 0.0135, 0.3798, 0.6819], ["O", 0.0653, 0.2399, 0.9579], ["N", 0.1099, 0.1229, 0.4247], ["O", 0.4745, 0.2847, 0.9587], ["N", 0.6443, 0.6549, 0.6091], ["Y", 0.6301, 0.3313, 0.4987], ["Y", 0.2738, 0.9159, 0.6696], ["Y", 0.1567, 0.0402, 0.7546], ["O", 0.5543, 0.6373, 0.715], ["O", 0.9603, 0.0848, 0.7863], ["O", 0.9138, 0.8276, 0.8753], ["Y", 0.0578, 0.2319, 0.8372], ["La", 0.748, 0.7578, 0.921], ["O", 0.6941, 0.4458, 0.6764], ["Y", 0.0301, 0.5873, 0.6854], ["O", 0.9699, 0.7982, 0.9612]]}, "definitions": "The barrier for holes is the channel's valence edge less the insulator's, and that for electrons is the insulator's conduction edge less the channel's. By our own rule, the glass's valence edge passes over one filled level for every 20 anions, which in oxides usually puts it 0.2 to 0.7 eV under the highest, and with nitrogen can put it further. Its conduction edge passes over up to as many empty levels that are spread over fewer than ten atoms.", "run_times": ["r²SCAN and HSE06 on the channel's crystal in our DFT code (8 atoms): 26 s on 16 vCPUs (Intel Xeon).", "melt, quench and vibrations of the glass with PET-MAD, 6 runs (97 atoms): 1,737 to 1,925 s each on 4 vCPUs (AMD EPYC).", "r²SCAN relaxation of the glass in our DFT code, 6 runs (97 atoms): 160 to 676 s each on 16 vCPUs (AMD EPYC, Intel Xeon).", "levels of the glass in our DFT code, once with HSE06 and twice with dielectric-dependent PBE0, 6 runs (97 atoms): 251 to 641 s each on 16 vCPUs (AMD EPYC, Intel Xeon).", "melt and quench of the insulator on the channel with PET-MAD, 10 runs (211 atoms): 468 to 2,856 s each on 16 vCPUs (AMD EPYC, Intel Xeon).", "r²SCAN relaxation of the stack in our DFT code, 10 runs (211 atoms): 147 to 330 s each on 16 vCPUs (AMD EPYC, Intel Xeon)."]}